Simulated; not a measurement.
{"formula": "KGaTe2", "space_group": "C2/c", "property": "relaxed structure and formation energy", "method": {"name": "r²SCAN+rVV10", "program": "dft"}, "notes": ["A learned potential took the relaxation's first steps, and DFT finished it. No distortion of lower symmetry was looked for, except any that an order of spins or orbitals brings, so the crystal may be unstable against one.", "The values with spin–orbit coupling rest on a further run, with no atom moved. All the others leave it out.", "The hull is built from a list of measured and predicted phases of these elements, in the same method. Most of those were relaxed by a learned potential and then loosely by DFT, which in a few left the potential's cell as it was.", "A label such as K1 counts that element's sites, in the structure's order.", "The formation energy is relative to bcc K, α-Ga and trigonal Te.", "A real form can lie above another if it is made at high pressure or temperature. DFT can also misrank two forms, as r²SCAN puts rutile above anatase, and hcp Co above bcc.", "The gap in r²SCAN+rVV10 is typically 20 to 30% too narrow, by our tests.", "With spin–orbit coupling a gap in r²SCAN+rVV10 is usually too narrow, so it needn't be nearer the real one than the gap without."], "caution": "Some of these results are doubtful; see the notes after them.", "values": {"formation_energy_eV_per_atom": -0.824, "energy_above_hull_meV_per_atom": 15, "cohesive_energy_eV_per_atom": 3.06, "band_gap_eV": 1.65, "gap_is_direct": true, "least_direct_gap_eV": 1.65, "density_g_per_cm3": 4.31, "volume_Å3_per_atom": 35.05, "magnetic_order": "none", "formation_energy_with_spin_orbit_eV_per_atom": -0.818, "band_gap_with_spin_orbit_eV": 1.49, "least_direct_gap_with_spin_orbit_eV": 1.49, "dimensions_of_bonding": 3, "is_polar": false, "nearest_neighbours_Å": {"Ga–Te": 2.61, "K–Te": 3.47}, "neighbours": {"K1": "7 Te (6 at 3.47 to 3.65 and 1 at 4.11 Å) [1 more Te at 4.35 Å]", "K2": "7 Te (6 at 3.57 to 3.66 and 1 at 4.15 Å), 2 Ga at 4.13 Å and 2 K at 4.15 and 4.19 Å [1 more Te at 4.37 Å]", "Ga1 and Ga2": "4 Te at 2.61 to 2.63 Å [GaTe₄ tetrahedron, angles 103 to 114°]", "Te1, Te2 and Te5": "2 Ga at 2.61 Å (102 to 104° apart) and 4 K at 3.59 to 3.66 Å", "Te3 and Te4": "2 Ga at 2.62 to 2.63 Å (104 to 106° apart) and 3 K (2 at 3.47 to 3.60 and 1 at 4.11 to 4.15 Å)"}, "lowest_mixture_of_other_formulas": [{"formula": "KGa3Te5", "space_group": "R32", "share_of_atoms": 0.562, "formation_energy_eV_per_atom": -0.584, "structure_is_by_analogy": true}, {"formula": "K3GaTe3", "space_group": "Cmce", "share_of_atoms": 0.438, "formation_energy_eV_per_atom": -1.043, "structure_is_from": "Alexandria"}], "energy_above_that_mixture_meV_per_atom": -39}, "structure": {"cell": {"a": 11.776, "b": 11.778, "c": 16.409, "beta": 99.72}, "sites": [["K", "8f", 0.0287, 0.1805, 0.3914], ["K", "8f", 0.2215, 0.4301, 0.1182], ["Ga", "8f", 0.1015, 0.1911, 0.66], ["Ga", "8f", 0.1459, 0.4392, 0.8365], ["Te", "4e", 0, 0.4221, 0.25], ["Te", "4e", 0, 0.9457, 0.25], ["Te", "8f", 0.0492, 0.3142, 0.9377], ["Te", "8f", 0.2038, 0.0617, 0.5634], ["Te", "8f", 0.2391, 0.1836, 0.2539]], "relaxed_in": "r²SCAN+rVV10", "before_relaxation": {"source": "a calculated one from the Materials Project", "space_group": "C2/c", "cell": {"a": 11.875, "b": 11.889, "c": 16.65, "beta": 100.23}, "sites": [["K", "8f", 0.0349, 0.1864, 0.3923], ["K", "8f", 0.2171, 0.4374, 0.1176], ["Ga", "8f", 0.1019, 0.1889, 0.6626], ["Ga", "8f", 0.1456, 0.4362, 0.8367], ["Te", "4e", 0, 0.427, 0.25], ["Te", "4e", 0, 0.9477, 0.25], ["Te", "8f", 0.0468, 0.313, 0.9356], ["Te", "8f", 0.2046, 0.062, 0.5666], ["Te", "8f", 0.2391, 0.1876, 0.2502]]}}, "notes_on_the_results": {"notes": ["Through its 4 Te, each Ga shares corners with 4 Ga (Ga–Te–Ga 102 to 106°). That count leaves out K.", "The crystal lies 15 meV per atom above another structure of this formula, one built by analogy with a form of KAlTe₂, in space group I4/mcm. That structure has a formation energy of −0.839 eV per atom and 31.7 Å³ per atom, and is listed with 8 atoms in its primitive cell. On its own mesh of k-points, that structure's gap is 1.0 eV in r²SCAN+rVV10 (a full calculation, which looks between those k-points, may find it up to 1 eV narrower, or closed).", "The relaxed crystal is itself among the listed phases, one from the Materials Project, and the Materials Project or the COD lists a sample in its space group.", "No moments survive from a start with parallel spins.", "The band gap is direct, at Γ.", "Its band edges weren't searched for again with spin–orbit coupling, so its gap with that may be too wide."], "on_the_method": {"known_error": "On compounds with a large volume per atom in our tests, it missed measured formation enthalpies by 0.06 eV per atom and volumes by 1.7% on average. Its competing phases and elements may have used any of our builds. Put on one zero, their energies agreed within 0.13 meV per atom in nine of ten, but about one magnetic run in fifty ended in another state."}}, "run_times": {"relaxation_and_ground_state": ["The learned potential PET-MAD, first guess at the structure, which DFT may not use (32 atoms): 10 s on 4 vCPUs (AMD EPYC).", "r²SCAN+rVV10 single point, 2 runs (32 atoms, 9 k-points): 10 s and 16 s (spin-polarised) on 16 vCPUs (AMD EPYC).", "r²SCAN+rVV10 relaxation, 2 runs (32 atoms): 58 s (9 k-points, 17 steps) and 64 s (48 k-points, 9 steps) on 16 vCPUs (AMD EPYC).", "r²SCAN+rVV10 single point with band energies, 2 runs (32 atoms, 12 k-points): 20 s (bands at 12 k-points) and 33 s (bands at 32 k-points) on 16 vCPUs (AMD EPYC).", "r²SCAN+rVV10+SOC single point with band energies (32 atoms, 9 k-points, bands at 9 k-points): 43 s on 16 vCPUs (AMD EPYC).", "Together these used 66 vCPU-minutes."]}}